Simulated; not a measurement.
{"step": "Mo((CH3)3CN)2Cl* + Zn(C2H5)2Cl* → Mo((CH3)3CN)2(C2H5)Cl* + Zn(C2H5)Cl*", "face": "Mo(110)", "about": "Part of a network of reactions for the thermal atomic layer deposition of Mo on itself. The slab was cut from the crystal at rev-vdW-DF2's lattice (a = 3.149 Å), and is 6.7 Å thick, with its lowest 50% of atoms held. In rev-vdW-DF2's tests of this slab with Cl, CO and an adatom, a finer k-mesh than the energies' moved an energy of adsorption by up to 0.03 eV (1.5%), a wider cell (where the site was the same) by 0.02 eV (0.8%), and more held layers by 0.02 eV (0.9%), where the percentages are of those energies' mean size. ", "method": "Plane-wave PAW DFT in our DFT code. rev-vdW-DF2 made the structures and vibrations, from starts that learned potentials proposed, and r²SCAN+rVV10, optB88-vdW and RPBE are single points on those structures. optB88-vdW is close kin to rev-vdW-DF2, so their agreement shows little, and RPBE has no dispersion, so it binds large fragments too weakly. A star marks what is adsorbed. Each fragment is alone in its cell on a clean face, where a film that grows is crowded and rough. Energies are electronic, with no zero-point energy unless they say so. The slab is Mo100, with its lowest 50 atoms held, in a cell of 1.75 nm² by 25 Å, with a dipole correction. Its k-mesh is 2×2 shifted for structures and 3×3 for energies, which are extrapolated from a Gaussian smearing of 0.2 eV. Each energy had a search for lower electronic states. rev-vdW-DF2's also tested for a magnet, and the other methods have spin only where it found one. Reactants and products are each at their lowest found, and apart, from runs that aren't among those timed here.", "search": "The learned potential PET-MAD began 36 scans and 80 guesses with the bonds half made, and refined the lowest.", "known_errors": ["Against 9 binding energies of H, O and small molecules on Ru, Rh and Ir, derived from measurements, the mean absolute error was 0.33 eV (29% of the mean size) in rev-vdW-DF2, 0.49 (43%) in r²SCAN+rVV10, 0.33 (29%) in optB88-vdW and 0.29 (25%) in RPBE. In rev-vdW-DF2, all of them were too strong. RPBE's error is mostly that of NH₃ and two alkanes, which it binds too weakly or not at all. In rev-vdW-DF2, 7 differences between them of over 0.2 eV (0.61 on average) were 25% off, and 100% had the right sign. So rev-vdW-DF2 missed our pass mark (0.2 eV and 25%, with differences under 50% off and 85% right in sign). Trends between faces are barely tested. No measured case had a halogen, a precursor or a large ligand, or was on Mo or a compound.", "In all 26 whole reactions that were checked against tabulated enthalpies (of metal halides, carbonyls and RuO₄), all four methods put the way from the gaseous precursor to the film too far uphill, by a mean 1.6 to 1.9 eV a molecule (47% to 57% of the mean size). Their spread doesn't show this error, and how it's shared among the steps is unknown.", "A random 162 steps were searched again on PET-MAD alone, about three times as hard and from another seed. In rev-vdW-DF2 its top was over 0.1 eV lower (about 14% of a typical barrier) in 24, and that much higher in 11. Only 10 of the lower ones were converged saddles that lead to the products, and those were at most 0.5 eV lower.", "As a test of the program alone, VASP made r²SCAN+rVV10 single points on the same structures for 1099 steps of smaller fragments without spin. Its barriers differed from our DFT code's by a mean 0.004 eV (0.6% of their mean size), and by at most 0.03."], "outcome": "Its barrier is unknown, which doesn't show that the step is slow. The search with the potential found no path from these reactants to these products.", "notes": ["Zn(C2H5)2Cl* has no energy, as it relaxed to Zn(C2H5)* + C2H5* + Cl*.", "Zn(C2H5)Cl* has no energy, as it relaxed to Zn(C2H5)* + Cl*.", "Whatever has over nine atoms other than H is in a wider cell than the rest. Each energy is taken against its own cell's clean slab."], "run_times": ["a search for a fragment's poses with the learned potential PET-MAD (130 atoms): 1,431 s on 16 vCPUs (AMD EPYC).", "a search for a step's saddles with the learned potential PET-MAD (146 atoms): 2,597 s on 16 vCPUs (AMD EPYC)."]}